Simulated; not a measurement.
{"step": "Ti(N(CH3)2)CpN* → Ti(N(CH3)2)(Cp)* + N*", "abbreviations": {"Cp": "cyclopentadienyl, C5H5"}, "face": "TiN(100)", "about": "Part of a network of reactions for the thermal atomic layer deposition of TiN on itself. The slab was cut from the crystal at rev-vdW-DF2's lattice (a = 4.230 Å), and is 6.4 Å thick, with its lowest 50% of atoms held and N and Ti outermost. In rev-vdW-DF2 it had the lowest surface energy of 6 endings with the film's own formula, of 6 low-index faces that aren't polar, each in its smallest cell. In rev-vdW-DF2's tests of this slab with Cl, CO and an adatom, a finer k-mesh than the energies' moved an energy of adsorption by up to 0.03 eV (1.4%), a wider cell (where the site was the same) by 0.010 eV (0.5%), and more held layers by 0.12 eV (6.2%), where the percentages are of those energies' mean size. Its low work function can bring the program's warning of density in the vacuum, but 7.5 Å more vacuum moved the energies of NH₃, NH₂ and Br by under 0.001 eV (0.1% of their binding). Vibrations are taken on a rigid slab, so by the reduced mass the stretch of a bond to one of its N, other than H's, can be a quarter or more too low.", "method": "Plane-wave PAW DFT in our DFT code. rev-vdW-DF2 made the structures and vibrations, from starts that learned potentials proposed, and r²SCAN+rVV10, optB88-vdW and RPBE are single points on those structures. optB88-vdW is close kin to rev-vdW-DF2, so their agreement shows little, and RPBE has no dispersion, so it binds large fragments too weakly. A star marks what is adsorbed. Each fragment is alone in its cell on a clean face, where a film that grows is crowded and rough. Energies are electronic, with no zero-point energy unless they say so. The slab is Ti60N60, with its lowest 60 atoms held, in a cell of 1.34 nm² by 25 Å, with a dipole correction. Its k-mesh is 2×2 shifted for structures and 2×2 shifted for energies, which are extrapolated from a Gaussian smearing of 0.2 eV. Each energy had a search for lower electronic states. rev-vdW-DF2's also tested for a magnet, and the other methods have spin only where it found one. Wavenumbers are with the slab held still, so by the reduced mass the stretch of a bond to one of its atoms is too low, by up to about half where that atom is much the lighter. Reactants and products are each at their lowest found, and apart, from runs that aren't among those timed here. Atoms count as bonded within 1.22 times the sum of their covalent radii plus 0.1 Å, and hollows of different stacking aren't told apart.", "search": "The learned potential PET-MAD began 18 scans and 40 guesses with the bonds half made, and refined the lowest, which it also tried at 24 other places. Another learned potential climbed from 32 copies of the lowest tops. DFT tried 4 of the lowest paths, and a lower one may exist. Moves between sites and conformers are taken to be faster than the step. One calculator jumped between all these structures, which is the likely cause of any warning on its trajectory's energy.", "known_errors": ["Against 15 barriers of small molecules on Ru, Rh, Ir and NiAl, derived from measurements (three are those of functionals that match molecular beams, one of them RPBE), the mean absolute error was 0.41 eV (46% of the mean size) in rev-vdW-DF2, 0.50 (55%) in r²SCAN+rVV10, 0.35 (39%) in optB88-vdW and 0.16 (18%) in RPBE. On average rev-vdW-DF2 put the 7 from the gas 0.56 eV (77%) too low, the 5 splittings on the surface 0.29 eV (31%) too low and the 3 recombinations 0.28 eV (22%) too high. In rev-vdW-DF2, 29 differences between them of over 0.2 eV (0.87 on average) were 58% off, and 86% had the right sign. So rev-vdW-DF2 missed our pass mark (0.2 eV and 25%, with differences under 50% off and 85% right in sign). RPBE met it. Trends between faces are barely tested. No measured case had a halogen, a precursor or a large ligand, or was on Mo or a silicide.", "In all 26 whole reactions that were checked against tabulated enthalpies (of metal halides, carbonyls and RuO₄), all four methods put the way from the gaseous precursor to the film too far uphill, by a mean 1.6 to 1.9 eV a molecule (47% to 57% of the mean size). Their spread doesn't show this error, and how it's shared among the steps is unknown.", "A random 162 steps were searched again on PET-MAD alone, about three times as hard and from another seed. In rev-vdW-DF2 its top was over 0.1 eV lower (about 14% of a typical barrier) in 24, and that much higher in 11. Only 10 of the lower ones were converged saddles that lead to the products, and those were at most 0.5 eV lower.", "As a test of the program alone, VASP made r²SCAN+rVV10 single points on the same structures for 1099 steps of smaller fragments without spin. Its barriers differed from our DFT code's by a mean 0.004 eV (0.6% of their mean size), and by at most 0.03."], "outcome": "The top is a saddle that was converged on DFT's forces, with a negative curvature along its mode. DFT relaxations from its two sides gave the structures before and after it. Those could stop at 0.05 eV/Å, so either may be a shelf and no true minimum.", "top_above_the_reactants_eV": {"rev-vdW-DF2": 2.71, "r²SCAN+rVV10": 2.94, "optB88-vdW": 2.83, "RPBE": 2.78, "range": "0.23 eV, 8% of their mean size (0.23 eV without RPBE)"}, "reaction_energy_eV": {"rev-vdW-DF2": 2.5, "r²SCAN+rVV10": 2.69, "optB88-vdW": 2.61, "RPBE": 2.56, "range": "0.19 eV, 7% of their mean size (0.19 eV without RPBE)", "signs": "agree"}, "rates": {"about": "By transition-state theory, at kT/h over the highest in free energy of the top and the two sides, with no tunnelling, diffusion or count of equivalent paths. Where two fragments meet, a constant is per site, and is to be multiplied by both coverages. The adsorbate's atoms vibrate harmonically on a rigid slab, with imaginary modes and those under 50 cm⁻¹ raised to that, which understates the entropy of what is loosely bound.", "°C": [200, 300, 400], "forward": {"rev-vdW-DF2_zero_point_change_to_the_top_eV": -0.05, "rev-vdW-DF2_prefactor_over_the_top_at_300_°C_per_s": "1.9e+13", "log10_rate_constant_per_s": {"rev-vdW-DF2": [-15.2, -10.1, -6.6], "r²SCAN+rVV10": [-17.6, -12.2, -8.3], "optB88-vdW": [-16.4, -11.2, -7.5], "RPBE": [-15.8, -10.7, -7.1], "range": [2.4, 2.1, 1.7], "range_without_RPBE": [2.4, 2.1, 1.7]}}, "backward": {"rev-vdW-DF2_zero_point_change_to_the_top_eV": -0.01, "rev-vdW-DF2_prefactor_over_the_top_at_300_°C_per_s": "6.1e+12", "log10_rate_constant_per_s": {"rev-vdW-DF2": [10.5, 10.9, 11.2], "r²SCAN+rVV10": [10.1, 10.6, 11.0], "optB88-vdW": [10.5, 11.0, 11.2], "RPBE": [10.5, 10.9, 11.2], "range": [0.4, 0.4, 0.2], "range_without_RPBE": [0.4, 0.4, 0.2]}}}, "in_rev-vdW-DF2": {"apart": {"Ti(N(CH3)2)CpN*": "Ti to 1 N and 4 Ti; N to 1 Ti (×2)", "Ti(N(CH3)2)(Cp)*": "Ti to 1 N and 4 Ti; N to 1 Ti", "N*": "N to 1 N and 2 Ti"}, "along_the_path": {"before": {"eV_against_the_top_on_the_structures_mesh": -0.7, "parting_Ti1–N21_Å": 1.95, "bonded": "Ti to 1 N and 4 Ti; N to 1 Ti; N to 1 N and 2 Ti"}, "top": {"eV_against_the_top_on_the_structures_mesh": 0.0, "parting_Ti1–N21_Å": 3.06, "bonded": "Ti to 1 N and 4 Ti; N to 1 Ti; N to 1 N and 2 Ti"}, "after": {"eV_against_the_top_on_the_structures_mesh": -0.07, "parting_Ti1–N21_Å": 3.51, "bonded": "Ti to 1 N and 4 Ti; N to 1 Ti; N to 1 N and 2 Ti"}}, "at_the_top": {"bonds_to_the_slab_Å": {"Ti1–N(s)": [1.99], "Ti1–Ti(s)": [2.91, 2.95, 3.02, 3.2], "N6–Ti(s)": [2.2], "N21–N(s)": [1.36], "N21–Ti(s)": [2.1, 2.35]}, "own_bonds_Å": {"Ti1–N6": 2.11, "C2–N6": 1.47, "N6–C7": 1.47, "Ti1–C11": 2.37, "Ti1–C13": 2.33, "C11–C13": 1.43, "Ti1–C15": 2.35, "C13–C15": 1.43, "Ti1–C17": 2.41, "C15–C17": 1.42, "Ti1–C19": 2.43, "C11–C19": 1.42, "C17–C19": 1.42}, "bader_charge_e": -0.56, "bader_charges_e": {"Ti1": 1.4, "C2": 0.31, "N6": -1.16, "C7": 0.31, "C11": -0.14, "C13": -0.19, "C15": -0.17, "C17": -0.13, "C19": -0.13, "N21": -0.77}, "work_function_eV": {"clean": 3.18, "with_it": 3.29}, "d_band_centre_of_the_bonded_atoms_when_clean_eV": 0.79, "moment_of_the_cell_μB": 0.43, "largest_move_of_a_slab_atom_Å": 0.16, "wavenumbers_cm-1": "119i 57 73 82 87 118 133 139 193 199 241 257 282 299 318 326 331 376 430 495 591 596 751 756 771 781 820 828 856 876 903 990 998 1022 1043 1050 1056 1100 1109 1116 1198 1238 1344 1357 1368 1391 1408 1413 1421 1429 1436 1451 2808 2830 2897 2902 2985 3008 3095 3123 3131 3146 3157", "structure_Å": "Ti1 0.00 0.00 2.01; C2 2.46 1.43 2.87; H3 3.22 2.21 2.64; H4 2.87 0.46 2.54; H5 2.35 1.41 3.97; N6 1.19 1.73 2.21; C7 0.65 2.95 2.81; H8 0.61 2.88 3.91; H9 1.30 3.82 2.57; H10 -0.37 3.15 2.43; C11 -0.33 -1.56 3.77; H12 0.32 -2.43 3.82; C13 -1.52 -1.46 2.99; H14 -1.98 -2.28 2.44; C15 -2.05 -0.14 3.16; H16 -2.98 0.23 2.74; C17 -1.19 0.55 4.04; H18 -1.30 1.59 4.35; C19 -0.13 -0.32 4.42; H20 0.71 -0.06 5.06; N21 0.40 -2.90 1.13; Ti(s) -1.73 1.04 -0.08; Ti(s) 1.24 1.77 0.00; Ti(s) -1.04 -1.94 -0.05; Ti(s) 2.09 -1.14 -0.13; N(s) 0.15 -0.11 0.04; Ti(s) -0.25 -4.81 -0.08; N(s) 0.91 -2.97 -0.13"}}, "notes": ["Whatever has over nine atoms other than H is in a wider cell than the rest. Each energy is taken against its own cell's clean slab."], "run_times": ["a search for a fragment's poses with the learned potential PET-MAD (141 atoms): 1,207 s on 16 vCPUs (AMD EPYC).", "a search for a step's saddles with the learned potential PET-MAD (141 atoms): 3,646 s on 16 vCPUs (Intel Xeon).", "rev-vdW-DF2 search for a saddle and its ends in our DFT code, with the learned potential PET-MAD choosing the steps, 2 runs (141 atoms): 2,215 to 20,589 s each on 16 vCPUs (Intel Xeon).", "rev-vdW-DF2 relaxation of a slab in our DFT code (120 atoms): 53 s on 16 vCPUs (AMD EPYC).", "rev-vdW-DF2 single point on a slab in our DFT code, with a search for lower electronic states, 3 runs (120 to 141 atoms): 85 to 949 s each on 16 vCPUs (AMD EPYC, Intel Xeon).", "r²SCAN+rVV10 single point on a slab in our DFT code, with a search for lower electronic states, 2 runs (120 to 141 atoms): 297 to 581 s each on 16 vCPUs (AMD EPYC, Intel Xeon).", "optB88-vdW single point on a slab in our DFT code, with a search for lower electronic states, 2 runs (120 to 141 atoms): 63 to 690 s each on 16 vCPUs (AMD EPYC).", "RPBE single point on a slab in our DFT code, with a search for lower electronic states, 2 runs (120 to 141 atoms): 45 to 425 s each on 16 vCPUs (AMD EPYC, Intel Xeon).", "searches for saddles and their ends with a learned potential, and not DFT (141 atoms): 22 s on one shared H100.", "rev-vdW-DF2 force constants of an adsorbate by finite differences in our DFT code, 4 runs (141 atoms): 1,136 to 3,382 s each on 16 vCPUs (AMD EPYC, Intel Xeon)."]}